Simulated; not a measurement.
{"formula": "As5Te7I", "space_group": "Cm", "property": "Seebeck coefficient against doping and temperature", "of": {"carriers": "electrons"}, "method": {"name": "Boltzmann equation at a constant relaxation time, on r²SCAN's bands with spin–orbit coupling and without rVV10", "program": "The DFT code and BoltzTraP2 26.3.1", "known_error": "In our tests on 18 doped crystals with gaps under 1 eV in r²SCAN, it missed 76 measured coefficients by 24 μV/K in the median, and nine in ten by under 100. Our checks add no k-points between the lines that a note describes, so a value can occasionally be off by several times what they show, above all where many bands cross near an edge, as in a supercell."}, "notes": ["The undoped values hang on the gap, and the coefficient above all on the assumption that electrons and holes have the same relaxation time. At 300 K they hold only for a perfect crystal, since a real one's defects can outnumber so few carriers.", "Each mass is that of one parabolic band with as many electrons and the same conductivity or Seebeck coefficient. Those are of the electrons alone, and count the undoped crystal's own among them.", "The values without an axis are for grains of all orientations side by side. In so low a symmetry the axes are the conductivity's principal ones, which are found anew at each doping and temperature.", "While one sign of carrier conducts, the coefficient depends on how the relaxation time changes with energy, and not on its length. The second set of values has scattering in proportion to the density of states, which in doped crystals missed measurements by more, nearly always falling short, and sometimes had the wrong sign.", "The highest power factor is sought among the dopings of 10¹⁷ to 10²¹ per cm³ that give the coefficient the carriers' own sign, and leave the Fermi level within 0.5 eV of the gap.", "Doping only moves the Fermi level in the static crystal's bands, which is crude at 10²¹ per cm³. Phonon drag and polarons are left out, and whether the crystal can be so doped or so heated isn't calculated."], "caution": "Some of these results are doubtful; see the notes after them.", "structure": {"cell": {"a": 14.602, "b": 3.984, "c": 14.404, "beta": 109.48}, "sites": [["As", "2a", 0, 0, 0], ["As", "2a", 0.0383, 0, 0.6251], ["As", "2a", 0.302, 0, 0.7435], ["As", "2a", 0.3541, 0, 0.4149], ["As", "2a", 0.6852, 0, 0.2019], ["Te", "2a", 0.1586, 0, 0.3325], ["Te", "2a", 0.1926, 0, 0.0582], ["Te", "2a", 0.4688, 0, 0.1126], ["Te", "2a", 0.5749, 0, 0.5161], ["Te", "2a", 0.7642, 0, 0.8511], ["Te", "2a", 0.8462, 0, 0.5616], ["Te", "2a", 0.8826, 0, 0.2886], ["I", "2a", 0.4969, 0, 0.8095]], "relaxed_in": "r²SCAN+rVV10", "starting_structure": "a calculated one from the Materials Project"}, "values": {"net_doping_per_cm3": [1e+18, 1e+19, 1e+20, 1e+21], "seebeck_coefficient_microvolt_per_K": {"300 K": [-466, -272, -102, -30], "600 K": [-251, -328, -172, -58], "900 K": [-159, -200, -215, -85]}, "seebeck_coefficient_with_scattering_by_density_of_states_microvolt_per_K": {"300 K": [-384, -204, -61, 35], "600 K": [-307, -282, -117, 22], "900 K": [-208, -217, -155, -5]}, "seebeck_coefficient_by_axis_microvolt_per_K": {"best conducting": {"300 K": [-476, -281, -109, -15], "600 K": [-276, -337, -176, -38], "900 K": [-179, -215, -212, -63]}, "second": {"300 K": [-439, -246, -77, -62], "600 K": [-185, -294, -147, -108], "900 K": [-82, -139, -202, -160]}, "third": {"300 K": [-450, -258, -87, -97], "600 K": [-167, -312, -180, -128], "900 K": [-132, -183, -264, -117]}}, "conductivity_over_relaxation_time_1e18_per_ohm_m_s": {"300 K": [0.11, 1.1, 9.4, 45], "600 K": [0.38, 0.97, 7.9, 41], "900 K": [1.8, 2.0, 6.6, 37]}, "conductivity_over_relaxation_time_by_axis_1e18_per_ohm_m_s": {"best conducting": {"300 K": [0.24, 2.4, 22, 100], "600 K": [0.85, 2.2, 19, 92], "900 K": [4.0, 4.6, 15, 81]}, "second": {"300 K": [0.07, 0.66, 4.5, 18], "600 K": [0.19, 0.47, 3.4, 17], "900 K": [0.85, 0.93, 2.7, 17]}, "third": {"300 K": [0.029, 0.28, 2.1, 15], "600 K": [0.097, 0.22, 1.7, 15], "900 K": [0.51, 0.56, 1.7, 14]}}, "undoped_seebeck_coefficient_microvolt_per_K": {"300 K": -330, "600 K": -206, "900 K": -154}, "undoped_seebeck_coefficient_with_scattering_by_density_of_states_microvolt_per_K": {"300 K": -483, "600 K": -294, "900 K": -206}, "undoped_seebeck_coefficient_by_axis_microvolt_per_K": {"best conducting": {"300 K": -344, "600 K": -235, "900 K": -174}, "second": {"300 K": -322, "600 K": -131, "900 K": -75}, "third": {"300 K": -246, "600 K": -111, "900 K": -126}}, "undoped_conductivity_over_relaxation_time_1e18_per_ohm_m_s": {"300 K": 0.0037, "600 K": 0.35, "900 K": 1.8}, "undoped_conductivity_over_relaxation_time_by_axis_1e18_per_ohm_m_s": {"best conducting": {"300 K": 0.0079, "600 K": 0.77, "900 K": 4.0}, "second": {"300 K": 0.0023, "600 K": 0.18, "900 K": 0.85}, "third": {"300 K": 0.001, "600 K": 0.091, "900 K": 0.51}}, "undoped_carriers_of_each_sign_per_cm3": {"300 K": 2.4e+16, "600 K": 2.9e+18, "900 K": 1.9e+19}, "fermi_level_above_the_conduction_band_bottom_eV": {"300 K": [-0.07, 0.0, 0.09, 0.32], "600 K": [-0.14, -0.08, 0.06, 0.3], "900 K": [-0.14, -0.12, 0.0, 0.27]}, "conductivity_mass_in_electron_masses": {"300 K": [0.25, 0.25, 0.3, 0.63], "600 K": [0.32, 0.32, 0.36, 0.68], "900 K": [0.42, 0.42, 0.45, 0.76]}, "seebeck_mass_in_electron_masses": {"300 K": [0.81, 0.81, 0.8, 1.0], "600 K": [0.81, 0.81, 0.81, 0.98], "900 K": [0.86, 0.86, 0.87, 0.99]}, "highest_power_factor_over_relaxation_time_1e10_W_per_m_K2_s": {"300 K": 11, "600 K": 24, "900 K": 35}, "doping_at_that_power_factor_per_cm3": {"300 K": 4e+19, "600 K": 1e+20, "900 K": 3e+20}, "seebeck_coefficient_at_that_power_factor_microvolt_per_K": {"300 K": -161, "600 K": -162, "900 K": -158}, "gap_of_these_bands_eV": 0.35}, "ground_state": {"method": "r²SCAN+rVV10", "program": "dft", "energy_above_hull_meV_per_atom": 29, "magnetic_order": "none"}, "notes_on_the_results": {"notes": ["The undoped crystal's own electrons and holes change the coefficient by 10 μV/K or more up to 10¹⁹ per cm³ at 600 K and up to 10²⁰ at 900 K, and the second set's often at heavier doping and lower temperature too. Those values hang on the gap, and on giving electrons and holes the same relaxation time. r²SCAN usually makes a gap too narrow. HSE06 gives these bands a gap of 0.57 eV.", "The bands have a gap of 0.35 eV, against a gap of 0.36 eV without spin–orbit coupling.", "The sums count the calculated bands' states within 1.2 eV of the band edges, with BoltzTraP2's limit on the Fermi function's argument (fd._FD_XMAX) set to 60. For the second set, our script finds the mean squared velocity at each energy in bins of 0.005 meV, on up to eight randomly shifted k-meshes.", "BoltzTraP2 interpolated the bands from 968 k-points that symmetry leaves distinct, and misses further points near the edges by about 2 meV. The crystal's lattice planes lie up to 13.6 Å apart, so each k-point near a band edge was put on a line of 12 across the zone, at right angles to those planes. As a check, the sums were repeated with lines of half as many, and with a Fourier series that is smoother from one line to the next, each time with other random shifts. That changes the given tables of Seebeck coefficients and conductivities by 5% or less, with a coefficient's size taken as at least 86 μV/K and at most 500.", "The remaining notes are on the crystal's structure and ground state.", "Another structure of this formula, one from the Materials Project in space group Cm too but with its atoms arranged differently, lies 16 meV per atom below the crystal.", "In r²SCAN+rVV10, a gap as narrow as this crystal's is often half the real one, or less."]}, "run_times": {"this_property": ["r²SCAN single point (13 atoms, 36 k-points): 21 s on 4 vCPUs (AMD EPYC).", "r²SCAN single point (13 atoms, 135 k-points): 22 s on 16 vCPUs (AMD EPYC).", "r²SCAN single point with band energies, 4 runs (13 atoms, 80 k-points): from 14 s (bands at 20 k-points) to 30 s (bands at 98 k-points) on 16 vCPUs (AMD EPYC), summing to 94 s.", "r²SCAN+SOC single point with band energies, 4 runs (13 atoms, 54 k-points): from 41 s (bands at 40 k-points) to 4.4 min (bands at 154 k-points) on 16 vCPUs, summing to 9.1 min.", "r²SCAN+SOC single point with band energies, 4 runs (13 atoms, 54 k-points): from 5.7 min to 6.1 min (both of those: bands at 149 k-points) on 16 vCPUs (Intel Xeon), summing to 23 min.", "BoltzTraP2, band interpolation and Boltzmann transport, 3 runs (13 atoms, 24 bands): from 82 s to 2.3 min (both of those: 968 irreducible k-points) on 4 vCPUs (AMD EPYC), summing to 5.7 min.", "Together these used 9.6 vCPU-hours."]}}